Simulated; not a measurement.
{"formula": "ScHfFeNi", "space_group": "P4mm", "property": "relaxed structure and formation energy", "method": {"name": "r²SCAN", "program": "dft", "known_error": "On magnetic metals in our tests, it missed measured formation enthalpies by 0.08 eV per atom and volumes by 2% on average. Its competing phases and elements may have used any of our builds. Put on one zero, their energies agreed within 0.13 meV per atom in nine of ten, but about one magnetic run in fifty ended in another state."}, "notes": ["A learned potential took the relaxation's first steps, and DFT finished it. No distortion of lower symmetry was looked for, except any that an order of spins or orbitals brings, so the crystal may be unstable against one.", "The values with spin–orbit coupling rest on a further run, with no atom moved and the spins started along c. All the others leave it out.", "The hull is built from a list of measured and predicted phases of these elements, in the same method. Most of those were relaxed by a learned potential and then loosely by DFT, which in a few left the potential's cell as it was.", "In our tests the cohesive energies of 22 transition metals missed by 0.4 eV per atom on average, and a compound carries its elements' errors in proportion.", "The states at the Fermi level are averaged over about 0.1 eV.", "Our list of phases has no other structure of this formula, so none was compared.", "r²SCAN puts the magnetic metals Cr, Fe and Co too low in energy beside many of their compounds, so one that has been made can seem unstable, most of all where that element is among its competing phases. In our tests, the formation energies of CoSb, Co₂P, Zr₂Co, HfCo₂, FeGe, FeSi and Cr₃Si lay about 0.1 to 0.2 eV per atom above measured ones, but those of Pt's alloys with Cr or Fe (CrPt₃, FePt, FePt₃ and Fe₃Pt) lay about as far below.", "A non-collinear magnetic order, of which none was calculated, may be lower.", "r²SCAN can give a metal moments that are too large, or that the real one lacks, and can choose the wrong order."], "caution": "Some of these results are doubtful; see the notes after them.", "structure": {"cell": {"a": 3.154, "c": 6.284}, "sites": [["Sc", "1a", 0, 0, 0], ["Hf", "1a", 0, 0, 0.4903], ["Fe", "1b", 0.5, 0.5, 0.2584], ["Ni", "1b", 0.5, 0.5, 0.7383]], "relaxed_in": "r²SCAN", "before_relaxation": {"source": "a calculated one from the Alexandria database", "space_group": "P4mm", "cell": {"a": 3.134, "c": 6.386}, "sites": [["Sc", "1a", 0, 0, 0], ["Hf", "1a", 0, 0, 0.486], ["Fe", "1b", 0.5, 0.5, 0.255], ["Ni", "1b", 0.5, 0.5, 0.7363]]}}, "values": {"formation_energy_eV_per_atom": -0.255, "energy_above_hull_meV_per_atom": 96, "cohesive_energy_eV_per_atom": 5.18, "band_gap_eV": 0.0, "states_at_fermi_level_per_eV_per_atom": 0.47, "unenhanced_sommerfeld_coefficient_mJ_per_K2_per_mol_of_atoms": 1.1, "density_g_per_cm3": 8.98, "volume_Å3_per_atom": 15.63, "magnetic_order": "antiferromagnetic", "kind_of_order_is_decided_in_this_method": true, "net_moment_μB_per_formula_unit": 0.0, "formation_energy_with_spin_orbit_eV_per_atom": -0.261, "band_gap_with_spin_orbit_eV": 0.0, "states_at_fermi_level_with_spin_orbit_per_eV_per_atom": 0.47, "dimensions_of_bonding": 3, "is_polar": true, "nearest_neighbours_Å": {"Hf–Fe": 2.66, "Hf–Ni": 2.72, "Sc–Fe": 2.76}, "neighbours": {"Sc": "4 Fe at 2.76 Å, 4 Ni at 2.77 Å, 2 Hf at 3.08 and 3.20 Å and 4 Sc at 3.15 Å", "Hf": "4 Fe at 2.66 Å, 4 Ni at 2.72 Å, 2 Sc at 3.08 and 3.20 Å and 4 Hf at 3.15 Å", "Fe": "4 Hf at 2.66 Å, 4 Sc at 2.76 Å, 1 Ni at 3.02 Å and 4 Fe at 3.15 Å", "Ni": "4 Hf at 2.72 Å, 4 Sc at 2.77 Å, 1 Fe at 3.02 Å and 4 Ni at 3.15 Å"}, "lowest_mixture_of_other_formulas": [{"formula": "HfFe2", "space_group": "Fd-3m", "share_of_atoms": 0.375, "formation_energy_eV_per_atom": -0.256, "structure_is_from": "the Materials Project"}, {"formula": "ScHfNi", "space_group": "Pnma", "share_of_atoms": 0.375, "formation_energy_eV_per_atom": -0.369, "structure_is_by_analogy": true}, {"formula": "ScNi", "space_group": "Pm-3m", "share_of_atoms": 0.25, "formation_energy_eV_per_atom": -0.466, "structure_is_from": "the Materials Project"}], "energy_above_that_mixture_meV_per_atom": 96}, "notes_on_the_results": {"notes": ["The formation energy is relative to hcp Sc (ferromagnetic in r²SCAN, unlike the real metal; the moments lower that metal by about 40 meV per Sc atom), hcp Hf, ferromagnetic bcc Fe and ferromagnetic fcc Ni.", "In its magnetic order, a distortion strains the crystal by up to 0.6%, which is averaged out in the structure that is given."]}, "run_times": {"relaxation_and_ground_state": ["The learned potential PET-OMat, first guess at the structure, which DFT may not use (4 atoms): 8 s on 4 vCPUs (AMD EPYC).", "r²SCAN single point, 15 runs: from 9 s (4 atoms, 150 k-points, spin-polarised) to 45 s (8 atoms, 288 k-points, spin-polarised, light settings) on 4 vCPUs (AMD EPYC), summing to 6.1 min.", "r²SCAN single point, 5 runs (spin-polarised): from 26 s (16 atoms, 256 k-points, light settings) to 2.7 min (16 atoms, 864 k-points) on 16 vCPUs (AMD EPYC), summing to 5.4 min.", "r²SCAN relaxation, 2 runs (4 atoms, spin-polarised): 24 s (576 k-points, 6 steps) and 25 s (512 k-points, 8 steps) on 4 vCPUs (AMD EPYC).", "r²SCAN relaxation, 7 runs (spin-polarised): from 23 s (8 atoms, 294 k-points, 6 steps) to 3.4 min (16 atoms, 864 k-points, 4 steps) on 16 vCPUs (AMD EPYC), summing to 7.3 min.", "r²SCAN single point (4 atoms, 576 k-points, spin-polarised, light settings): 40 s on 4 vCPUs (AMD EPYC).", "r²SCAN single point with band energies (16 atoms, 864 k-points, bands at 187 k-points, spin-polarised): 3.3 min on 16 vCPUs (AMD EPYC).", "r²SCAN single point with density of states (16 atoms, 135 k-points, 1,080-point k-mesh for the density of states, spin-polarised): 73 s on 16 vCPUs (AMD EPYC).", "r²SCAN+SOC single point with density of states (16 atoms, 135 k-points, 1,080-point k-mesh for the density of states): 3.2 min on 16 vCPUs (AMD EPYC).", "Together these used 6.0 vCPU-hours."]}}